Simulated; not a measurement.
{"formula": "MnPdTe4", "space_group": "C2/m", "property": "magnetic moments under pressure", "method": {"name": "r²SCAN+rVV10, from cells of slightly less and more volume with the shape and atoms relaxed, at 0 K", "program": "dft", "known_error": "In our tests of r²SCAN on three strongly magnetic metals, the net moment's fall with pressure was within 12% of the measured one in two of them, but three times too small in YFe₂, and in 29 crystals whose d ln m/d ln V was 1 or more, another meta-GGA found no magnetic order in half, and typically differed by a factor of two in the rest."}, "notes": ["Its molecules, chains or layers are only weakly bound to one another, so the modulus, and any slope per GPa, is rough.", "The values leave out spin–orbit coupling.", "The remaining notes are on the crystal's structure and ground state.", "r²SCAN+rVV10 can give a metal moments that are too large, or that the real one lacks, and can choose the wrong order."], "values": {"log_moment_slope_with_log_volume": 0.63, "hydrostatic_bulk_modulus_GPa": 44.9}, "structure": {"cell": {"a": 13.082, "b": 3.99, "c": 6.973, "beta": 123.24}, "sites": [["Mn", "2a", 0, 0, 0], ["Pd", "2d", 0, 0.5, 0.5], ["Te", "4i", 0.1301, 0, 0.4663], ["Te", "4i", 0.3695, 0, 0.0357]], "relaxed_in": "r²SCAN+rVV10", "starting_structure": "a calculated one, made by putting other elements into a structure from the Materials Project or the Crystallography Open Database and relaxing it with the learned potential PET-OMat"}, "ground_state": {"method": "r²SCAN+rVV10", "program": "dft", "energy_above_hull_meV_per_atom": 24, "magnetic_order": "antiferromagnetic"}, "notes_on_the_results": {"notes": ["With 2% less and more volume (steps of 0.02 in ln V), and the shape and atoms relaxed, in the same magnetic order, the pressure changes by +0.99 and −0.80 GPa, which is a bulk modulus of 44.9 GPa. Each 1% of volume changes a by 0.56%, b by 0.19% and c by 0.19%, and the angles too.", "The integral of the spin density's size, which is 0.78 μB per atom, changes by −1.29% when squeezed and by +1.24% when stretched, so d ln m/d ln V is 0.63."]}, "run_times": {"this_property": ["r²SCAN+rVV10 relaxation in a fixed cell, 9 runs (12 atoms, 320 k-points, spin-polarised): from 27 s (1 step) to 78 s (4 steps) on 16 vCPUs (AMD EPYC), summing to 8.6 min."]}}